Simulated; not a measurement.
{"property": "capture of carriers at a defect's level", "host": "α-quartz SiO₂", "formula": "SiO2", "space_group": "P3_221", "defect": "an interstitial K", "symbol": "K_i", "level": "(0/-1)", "method": "Every value is calculated by DFT, and not measured, in our plane-wave PAW DFT code. Each is under its method's name: the screened hybrid HSE06; DD-r²SCAN, which is r²SCAN with a share of 1/ε∞ = 0.417 of unscreened exact exchange; the middle-range hybrid HISS; or plain r²SCAN, whose gap is too narrow. The cell has 144 sites, on r²SCAN's lattice, with one mean-value k-point and smooth cutoffs centred on 510 eV (HSE06 and HISS) and 540 eV (DD-r²SCAN and r²SCAN). Each charge's start came from a search of many sites, shapes and spins in r²SCAN and HSE06, on an earlier build. HSE06 relaxed those starts. To find two states that a downhill path joins, one charge's structure is then given the other charge and relaxed. Each method relaxed both states at those spins, and followed each along the line through the minima, with closed shells kept unpolarised. Lower electronic states were searched for at both minima's structures, and not at the other points. The points take a looser SCF tolerance than the default, which moved a test's energy by under 0.2 meV. Where the carrier leaves its orbital on the defect, the difference of the two curves is extended as a straight line. Levels have Kumagai and Oba's correction (Phys. Rev. B 89, 195205), and count from that method's own band edges. The ions beyond the cell are added, as a second vibration that a point charge displaces, to the relaxation energies, Huang–Rhys factors, light, barriers and cross-sections. Cross-sections follow Alkauskas, Yan and Van de Walle (Phys. Rev. B 90, 075202), on each method's anharmonic curves. All take HSE06's electron–phonon coupling with the bands within 26 meV of the edge, uncorrected for the cell's charge, and a point charge's Sommerfeld factor at HSE06's harmonic mean mass. That analysis is by our own code. There is no spin–orbit coupling, dispersion term, vibrational entropy or narrowing of the gap by vibrations.", "lab_check": {"result": "This kind missed most of the marks that were set before it was compared with measurements. Only its levels passed. The figures are HSE06's, mostly for Si, Ge and GaN, and no gate oxide or silicon nitride was checked.", "levels": "Passed in HSE06 and DD-r²SCAN, and missed in the other two. 55 of 57 were found, and missed by 0.13 eV on average (10% of the gap), and by up to 0.67. DD-r²SCAN's missed by 0.13, HISS's by 0.18 and r²SCAN's by 0.28. Differences within a host missed by 0.14 eV, which is 90% of their mean size, though those over 0.2 eV had the right sign in 93% of pairs. The only three in oxides (Ga₂O₃ and ZnO) were all about 0.4 eV too shallow (34 to 71% of their depth). HSE06's gaps of GaN and AlN are 8% too narrow, and the other hybrids' 5 to 16% too wide. Oxides' gaps may be further off.", "relaxation_energies": "Missed. 20 were too large by 0.17 eV on average (53% of the measured mean), as an offset and not a factor, and the other hybrids' were larger still. In GaN about 0.07 eV of that comes from how the measured ones are defined. Changes within a host were good to 28%, and those over 0.1 eV had the right sign in 96% of pairs. Ten phonon energies were 37% too low, largely as they leave out the ions beyond the cell.", "light": "Missed. All 16 energies were too low, by 0.45 eV on average (17%; DD-r²SCAN's missed by 12% and HISS's by 11%) and by up to 1.3 in ZnO, though changes over 0.2 eV within a host all had the right sign. Ten widths in GaN were within 11% on average, but their order was unreliable.", "cross_sections": "Missed badly. 30 of 44 got a value. The 16 that release under three times their relaxation energy were off by a median factor of 10, and by up to 10⁵. The other 14 were off by a median factor of about 6,000, and by up to 10¹⁰ or more, nearly all too low, as were all 7 at attractive centres.", "barriers": "Missed. The cross-sections' own had a value for only 11, which missed by 0.02 eV on average, or as much as their size. Of the 16 classical barriers on the curves, 8 were under 0.1 eV, and the rest were 0.12 to 2.3 eV. So a high barrier or a small cross-section here doesn't show that the real capture is slow."}, "known_error": "A random sample, of 69 levels of 25 defects, was repeated in HSE06 in a cell about twice as large, at one k-point. In gaps over 2 eV the levels moved by 0.3% of the gap on average, the relaxation energies by 1.5% of their mean and the barriers by 5% of theirs. In narrower gaps those were 1.3%, 7% and 27%, the last mostly in a few cases. Cross-sections typically moved under twofold, but at worst by over 10⁵ (in Ge). By the later, fuller set of those repeats, about one in nine distances between the minima, and one in seven Huang–Rhys factors, moved by 10% or more. Searching 26 crossings in all coordinates changed their barriers by about 20% of their mean, and lowered 5 by over 0.1 eV. In a small cell, VASP's HSE06 repeated 172 sums of the two relaxation energies to 0.3% of their mean in the wider gaps, and to 0.5% in the narrower. In one more it ended in another electronic state, and was 55% higher. A barrier that rests on an extended curve is rough. Searching 61 defects again, with three times the random moves, found a lower state at 7 of their 183 stable charges (4%).", "definitions": "Q is the mass-weighted distance along the straight line from the higher charge's minimum (x = 0) to the lower's (x = 1). A charge's relaxation energy is its energy at the other's structure above its own minimum. Its phonon energy is from the cell's curvature along Q about that minimum, and its Huang–Rhys factor counts the phonons in its relaxation. A barrier on the curves is the least classical energy at which the two states meet, with the carrier at its band's edge. Tunnelling or a crossing off the line can make a real activation energy far lower, and a repulsive centre's field adds to it. Marcus's is (released − λ)²/4λ, for the mean relaxation energy λ, where the two are within twofold. A capture is inverted if it releases more than the final charge's relaxation energy. Light's energies are vertical ones, between the level and that band's edge. They're given where they lie in the gap and both charges keep the carrier on the defect, and don't show that it glows. A width is at half height, for a Gaussian. It takes one vibration along the line for all those in the cell, and so is narrower than they would give wherever soft and stiff ones both take part. A cross-section is for direct capture by many phonons alone, into one final structure, and is the coefficient over √(3kT/m), with the density-of-states mass. It leaves out capture through excited or hydrogen-like states, other vibrations, Auger capture and light, so a real one can be far larger. The carrier is taken to be in its band, though many oxides trap holes by themselves. A host's atom between the sites, with an empty site beside it, has sometimes just swung aside by about 1 Å, with its bonds whole. A small v is a vacancy.", "notes_with_values_in_HSE06_unless_they_name_another_method": ["Some of these results are doubtful; see the notes after them."], "band_gap_eV": {"HSE06": 7.82, "DD-r²SCAN": 10.58, "HISS": 8.97, "r²SCAN": 6.61}, "level_above_valence_band_eV": {"HSE06": 7.04, "DD-r²SCAN": 9.11, "HISS": 7.37, "r²SCAN": 6.21}, "distance_between_the_minima_u½Å": {"HSE06": 3.04, "DD-r²SCAN": 3.95, "HISS": 7.51, "r²SCAN": 3.77}, "longest_move_of_an_atom_Å": {"HSE06": 0.36, "DD-r²SCAN": 0.28, "HISS": 1.05, "r²SCAN": 0.28}, "part_of_each_relaxation_energy_from_ions_beyond_the_cell_eV": 0.33, "states": [{"charge": 0, "net_spin_μB": 1, "structure_in_HSE06": "One K lies between the sites, with 7 O at 2.40 to 2.77 Å and 3 Si at 2.92 to 3.01 Å.", "relaxation_energy_eV": {"HSE06": 1.96, "DD-r²SCAN": 2.01, "HISS": 3.68, "r²SCAN": 1.8}, "phonon_energy_meV": {"HSE06": 40, "DD-r²SCAN": 31, "HISS": 34, "r²SCAN": 29}, "Huang_Rhys_factor": {"HSE06": 44.0, "DD-r²SCAN": 57.0, "HISS": 100.0, "r²SCAN": 53.0}}, {"charge": -1, "net_spin_μB": 0, "structure_in_HSE06": "One K lies between the sites, with 7 O at 2.38 to 2.69 Å and 3 Si at 2.92 to 3.01 Å.", "relaxation_energy_eV": {"HSE06": 1.45, "DD-r²SCAN": 1.66, "HISS": 2.26, "r²SCAN": 1.21}, "phonon_energy_meV": {"HSE06": 35, "DD-r²SCAN": 28, "HISS": 52, "r²SCAN": 27}, "Huang_Rhys_factor": {"HSE06": 35.0, "DD-r²SCAN": 50.0, "HISS": 40.0, "r²SCAN": 35.0}}], "electron_capture": {"reaction": "K_i(0) + e⁻ → K_i(-1)", "centre": "neutral", "energy_released_eV": {"HSE06": 0.78, "DD-r²SCAN": 1.47, "HISS": 1.6, "r²SCAN": 0.4}, "barrier_on_the_curves_eV": {"DD-r²SCAN": 0.01}, "Marcus's_barrier_eV": {"HSE06": 0.13, "DD-r²SCAN": 0.02, "HISS": 0.16, "r²SCAN": 0.2}, "absorbed_light_that_frees_the_carrier_eV": {"HSE06": 2.74, "DD-r²SCAN": 3.49, "HISS": 5.28, "r²SCAN": 2.19}, "doubts_on_the_cross_section": "A value over 8.7e-14 cm² passes what s-wave scattering allows at 300 K, so it only shows that the capture is very fast.", "direct_multiphonon_cross_section_at_300_K_cm²": {"HSE06": 5.6e-15, "DD-r²SCAN": 3.2e-13, "r²SCAN": 3e-16}, "its_range_among_the_hybrids_in_decades": 1.8, "in_HSE06": {"coupling_eV_per_u½Å": 0.14, "coupling_taken_at": "K_i(-1)", "Sommerfeld_factor_at_300_K": 1.0, "coefficient_at_300_K_cm³_per_s": 9.4e-08, "cross_section_cm²": {"150 K": 3e-15, "450 K": 8.8e-15}, "its_activation_energy_near_300_K_eV": 0.03}}, "hole_capture": {"reaction": "K_i(-1) + h⁺ → K_i(0)", "centre": "attractive", "energy_released_eV": {"HSE06": 7.04, "DD-r²SCAN": 9.11, "HISS": 7.37, "r²SCAN": 6.21}, "barrier_on_the_curves_eV": {"HSE06": "over 2.5", "DD-r²SCAN": "over 2.5", "HISS": "over 2.5", "r²SCAN": "over 2.5"}, "Marcus's_barrier_eV": {"HSE06": "over 2.5", "DD-r²SCAN": "over 2.5", "HISS": 1.63, "r²SCAN": "over 2.5"}, "emitted_light_eV": {"HSE06": 5.08, "DD-r²SCAN": 7.1, "HISS": 3.7, "r²SCAN": 4.41}, "its_width_at_0_K_eV": {"HSE06": 0.75, "DD-r²SCAN": 0.71, "HISS": 0.62, "r²SCAN": 0.68}, "doubts_on_the_cross_section": "In HSE06 the capture releases over three times its relaxation energy, where one vibration gives far too little, and other routes usually take over. An attractive centre often captures much faster through its hydrogen-like states.", "direct_multiphonon_cross_section_at_300_K_cm²": {"HSE06": "under 1e-24", "DD-r²SCAN": "under 1e-24", "r²SCAN": "under 1e-24"}, "in_HSE06": {"coupling_eV_per_u½Å": 0.012, "coupling_taken_at": "K_i(0)", "Sommerfeld_factor_at_300_K": 63.0}}, "agreement_between_methods": {"the_level_lies": {"in the gap's upper half": "HSE06, DD-r²SCAN, HISS and r²SCAN"}, "the_lower_barrier_on_the_curves_is": {"the electron's": "HSE06, DD-r²SCAN, HISS and r²SCAN"}, "the_electron's_capture_is": {"not inverted": "HSE06, DD-r²SCAN, HISS and r²SCAN"}, "the_hole's_capture_is": {"inverted": "HSE06, DD-r²SCAN, HISS and r²SCAN"}, "range_of_λ_among_the_hybrids_as_percent_of_its_mean": 58}, "atoms_in_HSE06": {"orbital_that_takes_the_carrier": "By Löwdin's projections at x = 0.5 and one k-point, which can make like atoms differ, it has 60% on Si1 (mostly p), 10% on O4 (mostly p), 8% on O5 (mostly p) and 5% on K1 (mostly s), and 4% on the half of the atoms that is furthest from the defect.", "bonds_and_near_distances_that_change_most_Å_from_0_to_-1": ["Si1–O4 1.745 → 2.049", "O4–K1 2.769 → 2.527", "Si1–O1 1.737 → 1.863", "Si1–O2 1.721 → 1.816", "Si1–O5 1.682 → 1.760", "O3–K1 2.589 → 2.643"], "columns": "atom | place at x = 0, in Å from the defect's middle | move to x = 1, in Å | moments at x = 0 and 1, in μB | Bader charges likewise", "nearest_atoms": ["K1 | 0.00 0.00 0.00 | 0.08 -0.06 -0.06 | 0.01 0.00 | 0.84 0.83", "O1 | 1.84 1.51 -0.33 | 0.02 -0.01 0.01 | 0.02 0.00 | -1.67 -1.66", "O2 | 1.62 -0.88 -1.63 | 0.07 -0.09 0.01 | 0.02 0.00 | -1.67 -1.67", "O3 | 0.14 1.95 1.70 | -0.02 -0.03 -0.01 | 0.00 0.00 | -1.68 -1.68", "O4 | 2.61 -0.65 0.64 | -0.28 -0.10 0.21 | 0.13 0.00 | -1.68 -1.65", "Si1 | 2.78 0.16 -0.90 | 0.18 -0.05 -0.01 | 0.54 0.00 | 2.61 1.84", "O5 | 3.20 0.82 -2.38 | -0.20 0.04 -0.11 | 0.10 0.00 | -1.68 -1.68"]}, "curves_in_HSE06": {"columns": "x | Q in u½Å | the cell's energy in eV above its own minimum, of K_i(0) | of K_i(-1). Brackets mark a point that the curve leaves out, as one charge's electrons are changing their state there or before it, and a dash one that wasn't obtained.", "points": ["-1.84 | -5.60 | 1.887 | –", "-1.02 | -3.10 | 1.000 | (2.244)", "-0.59 | -1.80 | 0.554 | (1.980)", "-0.28 | -0.86 | 0.139 | (1.583)", "0.00 | 0.00 | 0.000 | 1.118", "0.25 | 0.76 | 0.110 | 0.692", "0.50 | 1.52 | 0.433 | 0.325", "0.75 | 2.28 | 0.948 | 0.083", "1.00 | 3.04 | 1.631 | 0.000", "1.33 | 4.03 | 2.734 | 0.141", "1.67 | 5.08 | 4.123 | 0.593", "2.04 | 6.20 | 5.777 | 1.390", "2.44 | 7.40 | 7.711 | 2.590"]}, "host_crystal": {"primitive_cell_Å": ["4.9192 0.0000 0.0000", "-2.4596 4.2602 0.0000", "0.0000 0.0000 5.4160"], "supercell_matrix": [[-2, 1, 0], [-2, -3, 0], [2, 1, 2]], "nearest_image_Å": 13, "means_over_directions_in_r²SCAN": {"optical_permittivity": 2.4, "static_permittivity": 4.5, "mean_longitudinal_optical_phonon_meV": 124}, "masses_of_one_band_and_valley_in_HSE06": {"electron": {"density_of_states": 0.49, "harmonic_mean": 0.49}, "hole": {"density_of_states": 4.2, "harmonic_mean": 3.0}}}, "notes_on_the_results": {"notes_with_values_in_HSE06_unless_they_name_another_method": ["K_i(0) is never the lowest charge (a negative U), by at least 0.90 eV: +1 and -1 are equal at 6.58 eV from the valence band's edge.", "This K_i(-1) lies 1.36 eV above the lowest that was found at that charge, and so is metastable. The level between the two charges' lowest states is at 5.68 eV from the valence band's edge.", "In HISS an atom ended over 0.25 Å from its start, so the values are for another structure than HSE06's.", "In HISS an atom moves by over 0.6 Å, so one straight vibration describes the change only roughly.", "A level that involves a strongly relaxed state can depend on the cell. "]}, "run_times": ["HSE06 relaxation and search for lower electronic states in our DFT code, 4 runs (145 atoms): 22 to 26 s each on one H200.", "HSE06 in our DFT code: both charges' relaxations, the points of both curves, and the searches for lower electronic states (145 atoms): 146 s on one H200.", "HSE06 relaxation of the perfect supercell, and band edges in the primitive cell, in our DFT code (144 atoms): 15 s on one H200.", "HSE06 electron–phonon couplings with the band edges in our DFT code (145 atoms): 102 s on one H200.", "DD-r²SCAN in our DFT code: both charges' relaxations, the points of both curves, and the searches for lower electronic states (145 atoms): 237 s on one H200.", "DD-r²SCAN relaxation of the perfect supercell, and band edges in the primitive cell, in our DFT code (144 atoms): 14 s on one H200.", "HISS in our DFT code: both charges' relaxations, the points of both curves, and the searches for lower electronic states (145 atoms): 273 s on one H200.", "HISS relaxation of the perfect supercell, and band edges in the primitive cell, in our DFT code (144 atoms): 24 s on one H200.", "r²SCAN in our DFT code: both charges' relaxations, the points of both curves, and the searches for lower electronic states (145 atoms): 349 s on 32 vCPUs (AMD EPYC).", "r²SCAN relaxation of the perfect supercell, and band edges in the primitive cell, in our DFT code (144 atoms): 10 s on 32 vCPUs (AMD EPYC)."]}